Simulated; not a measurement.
{"formula": "MgNiCu", "space_group": "Imma", "property": "relaxed structure and formation energy", "method": {"name": "r²SCAN", "program": "dft", "known_error": "On alloys and other crystals with few anions or none in our tests, it missed measured formation enthalpies by 0.05 eV per atom and volumes by 1.5% on average. Its competing phases and elements may have used one too. Put on one zero, their energies agreed within 0.13 meV per atom in nine of ten, but about one magnetic run in fifty ended in another state."}, "notes": ["A learned potential took the relaxation's first steps, and DFT finished it. No distortion of lower symmetry was looked for, except any that an order of spins or orbitals brings, so the crystal may be unstable against one.", "The hull is built from a list of measured and predicted phases of these elements, in the same method. Most of those were relaxed by a learned potential and then loosely by DFT, which in a few left the potential's cell as it was.", "In our tests the cohesive energies of 22 transition metals missed by 0.4 eV per atom on average, and a compound carries its elements' errors in proportion.", "The states at the Fermi level are averaged over about 0.1 eV.", "The formation energy is relative to hcp Mg, ferromagnetic fcc Ni and fcc Cu.", "Our list of phases has no other structure of this formula, so none was compared."], "structure": {"cell": {"a": 4.813, "b": 4.893, "c": 6.819}, "sites": [["Mg", "4e", 0, 0.25, 0.6277], ["Ni", "4a", 0, 0, 0], ["Cu", "4c", 0.25, 0.25, 0.25]], "relaxed_in": "r²SCAN", "before_relaxation": {"source": "a calculated one from the Alexandria database", "space_group": "Imma", "cell": {"a": 4.874, "b": 4.965, "c": 6.855}, "sites": [["Mg", "4e", 0, 0.25, 0.6282], ["Ni", "4a", 0, 0, 0], ["Cu", "4c", 0.25, 0.25, 0.25]]}}, "values": {"formation_energy_eV_per_atom": -0.133, "energy_above_hull_meV_per_atom": 14, "cohesive_energy_eV_per_atom": 3.55, "band_gap_eV": 0.0, "states_at_fermi_level_per_eV_per_atom": 0.53, "unenhanced_sommerfeld_coefficient_mJ_per_K2_per_mol_of_atoms": 1.24, "density_g_per_cm3": 6.06, "volume_Å3_per_atom": 13.38, "magnetic_order": "none", "dimensions_of_bonding": 3, "is_polar": false, "nearest_neighbours_Å": {"Cu–Cu": 2.41, "Ni–Cu": 2.42, "Mg–Ni": 2.82}, "neighbours": {"Mg": "6 Ni (2 at 2.82 and 4 at 2.84 Å), 6 Cu (2 at 2.84 and 4 at 2.85 Å) and 4 Mg (2 at 2.93 and 2 at 3.00 Å)", "Ni": "4 Cu at 2.42 Å, 2 Ni at 2.45 Å and 6 Mg (2 at 2.82 and 4 at 2.84 Å) [icosahedron]", "Cu": "2 Cu at 2.41 Å, 4 Ni at 2.42 Å and 6 Mg (2 at 2.84 and 4 at 2.85 Å) [icosahedron]"}, "lowest_mixture_of_other_formulas": [{"formula": "Mg2NiCu3", "space_group": "R-3m", "share_of_atoms": 0.667, "formation_energy_eV_per_atom": -0.137, "structure_is_from": "Alexandria"}, {"formula": "MgNi2", "space_group": "P6_3/mmc", "share_of_atoms": 0.333, "formation_energy_eV_per_atom": -0.167, "structure_is_from": "the Materials Project"}], "energy_above_that_mixture_meV_per_atom": 14}, "notes_on_the_results": {"notes": ["The relaxed crystal is itself among the listed phases, one from Alexandria.", "No lower state came from starting with parallel or opposed spins."]}, "run_times": {"relaxation_and_ground_state": ["The learned potential PET-OMat, first guess at the structure, which DFT may not use (6 atoms): 10 s on 4 vCPUs (AMD EPYC).", "r²SCAN single point, 11 runs: from 8 s (6 atoms, 432 k-points, light settings) to 33 s (12 atoms, 200 k-points, spin-polarised, light settings) on 4 vCPUs (AMD EPYC), summing to 3.2 min.", "r²SCAN single point, 2 runs (12 atoms, spin-polarised, light settings): 17 s (256 k-points) and 20 s (216 k-points) on 16 vCPUs (AMD EPYC).", "r²SCAN relaxation (6 atoms, 8×8×8 k-mesh, 5 steps): 18 s on 4 vCPUs (AMD EPYC).", "r²SCAN single point with band energies (6 atoms, 8×8×8 k-mesh, bands at 433 k-points): 8 s on 16 vCPUs (AMD EPYC).", "Together these used 27 vCPU-minutes."]}}